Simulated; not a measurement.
{"formula": "BaSrMg2", "space_group": "P4/mmm", "property": "electric field gradients and quadrupole couplings", "method": {"name": "r²SCAN", "program": "dft", "known_error": "In our tests on 74 crystals, 83 quadrupole couplings of various elements lay typically 10% from the measured ones, and within 25% four times in five, though small ones can be far off."}, "notes": ["The gradients are for atoms at rest. Vzz is the tensor's principal value of largest size. A coupling is the size of eQVzz/h, for the isotope's tabulated quadrupole moment Q (Stone, IAEA, INDC(NDS)-0833, 2021)."], "caution": "Some of these results are doubtful; see the notes after them.", "structure": {"cell": {"a": 6.08, "c": 4.262}, "sites": [["Ba", "1a", 0, 0, 0], ["Sr", "1c", 0.5, 0.5, 0], ["Mg", "2e", 0, 0.5, 0.5]], "relaxed_in": "r²SCAN", "starting_structure": "a calculated one from the Alexandria database"}, "values": {"sites": {"Ba": {"Vzz_1e21_V_per_m2": 2.44, "asymmetry": 0.0, "isotope": "137Ba", "quadrupole_coupling_size_MHz": 13.9, "highest_NQR_line_MHz": 6.97}, "Sr": {"Vzz_1e21_V_per_m2": -0.43, "asymmetry": 0.0, "isotope": "87Sr", "quadrupole_coupling_size_MHz": 3.19, "highest_NQR_line_MHz": 0.531}, "Mg": {"Vzz_1e21_V_per_m2": 0.27, "asymmetry": 0.95, "Vzz_axis": "at right angles to c", "isotope": "25Mg", "quadrupole_coupling_size_MHz": 1.32, "highest_NQR_line_MHz": 0.352}}}, "ground_state": {"method": "r²SCAN", "program": "dft", "energy_above_hull_meV_per_atom": 49, "magnetic_order": "none"}, "notes_on_the_results": {"notes": ["At Ba and Sr, a coarser mesh of k-points may change the gradient by up to a quarter, or by 0.04 × 10²¹ V/m² where it is small.", "Where the asymmetry is near 1, Vzz's sign and axis say little.", "The remaining notes are on the crystal's structure and ground state.", "Another structure of this formula, one from Alexandria in space group Fm-3m, lies 10 meV per atom below the crystal."]}, "run_times": {"this_property": ["r²SCAN single point with electric field gradients (4 atoms, 6,084 k-points): 16 s on 16 vCPUs (Intel Xeon).", "r²SCAN single point with electric field gradients (4 atoms, 2,560 k-points): 30 s on 4 vCPUs (Intel Xeon).", "Together these used 6.3 vCPU-minutes."]}}